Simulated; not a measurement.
{"title": "Dissociative adsorption, on bare GaN(10-10): H₂S dissociates at a bond to H", "sort": "dissociative adsorption", "process": "Steps of this sort occur in chemical vapour and atomic layer deposition. These molecules and this surface are one of many combinations that were calculated for comparison, and need not be a working process.", "equation": "H₂S → SH* + H*", "notation": "A star marks what is bound to the surface.", "surface": "bare GaN(10-10)", "molecules": ["H₂S, hydrogen sulfide"], "series": [{"series": "on several surfaces: H₂S dissociates at a bond to H", "what_changes": "the surface", "here": "bare GaN(10-10)"}, {"series": "on bare GaN(10-10): HY dissociates at a bond to H", "what_changes": "the molecule HY", "here": "H₂S"}], "method": {"slab": "The slab was cut from the bulk crystal, with 4 bilayers and a bare, relaxed back. The lowest 2 are held. The cell has r²SCAN+rVV10's own lattice constants. For this record DFT relaxed all but the 48 held atoms of the slab's 96 (Ga₄₈N₄₈), in a periodic cell of 10.85 by 10.35 Å at 118° (0.99 nm²) that is 25 Å high.", "dft": "Plane-wave PAW DFT in our DFT code, with a cutoff of 510 eV (around which the plane waves fade out), the Γ point alone, Gaussian smearing of 0.01 eV and a dipole correction. Each gas is one molecule in a box, at the same cutoff. Structures were converged on r²SCAN+rVV10's own forces, to 0.03 eV/Å unless a doubt says otherwise, by our optimiser, in which a learned potential only chooses the next point. Each energy is then a single point with a search for lower electronic states, magnetic ones included. The values in HSE06-D3(BJ), rev-vdW-DF2, RPBE and ωB97M-V are such single points on r²SCAN+rVV10's structures, and not those methods' own minima or saddles. RPBE has no dispersion term, so can put a state that dispersion binds, as it does a large adsorbed molecule, far too high.", "search": "Paths were searched with the potential PET-MAD (PET-MAD-S 1.6, learned from r²SCAN without spin), with D3(BJ) added. From 4 choices of reacting atoms it relaxed 289 poses with the bonds half made, tried to climb from 20 of them to saddles, and drove the bonds from 30 other starts, and found 18 paths, repeats included. The choices were of these sorts: with the molecule's H brought to an N atom bonded to three Ga, and its S to a Ga atom bonded to three N, across the bond between those; with the molecule's H brought to an N atom bonded to three Ga, and its S to a Ga atom bonded to three N; with the molecule's H brought to an N atom bonded to four Ga, and its S to a Ga atom bonded to three N, across the bond between those. A second learned potential made 76 further searches for saddles and relaxed 200 poses of the adsorbed gas. 2 of the lowest paths were then tried in DFT. A path, or another reaction altogether, may exist.", "zero_point_terms": "They are harmonic, from the vibrations of 9 atoms at and around the reacting bonds, with all the others held. Each is for r²SCAN+rVV10's own states, and needn't suit a method whose value is between others.", "warnings": "The optimiser's points go through the program's interface for dynamics, which can warn of a trajectory's energy whenever the search jumps to an unrelated structure. A real change of electronic state at a given structure shows against its single point, and is then listed as a doubt."}, "known_errors": ["This sort of step missed our check against measurements. Against 2 measured activation energies of water's and methanol's sticking on Si(001), with zero-point terms added, r²SCAN+rVV10 was off by 0.45 eV on average (123% of their mean size), and too low in each. On the same structures the error was 0.27 eV (74%) in HSE06-D3(BJ), 0.33 eV (92%) in rev-vdW-DF2, 0.15 eV (40%) in RPBE. An apparent activation energy of sticking is only a rough measure of the saddle's energy from the gas. No precursor was checked.", "In 97 random steps of this kind, searched with one potential, a second search with twice the tries found a path more than 0.1 eV lower, or one with no barrier, in 16, where barriers averaged 0.9 eV. Three slower ones hadn't ended, and neither search can find a mechanism that wasn't among its routes.", "On our structures, mostly of non-metals, VASP's single points repeated 133 of r²SCAN+rVV10's barriers to 0.008 eV on average (1% of their mean size), and 159 reaction energies to 0.012 eV (1%). A finer k-mesh moved such values by under 0.01 eV on average (under 1%), and by 0.17 eV at most.", "Energies are electronic ones, extrapolated to no smearing, with no zero-point, thermal or entropy terms and no spin–orbit coupling. They hold for this slab and coverage, and the slab's size wasn't varied for this case."], "doubts": ["Some of these results are doubtful; see the notes after them."], "reacting_bonds": {"where_the_product's_search_began": "with the molecule's H brought to an N atom bonded to three Ga, and its S to a Ga atom bonded to three N, across the bond between those", "bonds_to_form": ["H98–N93", "S97–Ga87"], "bonds_to_break": ["H98–S97"], "bonds_free_to_break_or_stay": ["N93–Ga87"]}, "outcome": "No path for this step was found, so the barrier is unknown. One search ended thus: “It reacted in another way first.” The product is the lowest that a separate search with the potential found, relaxed by DFT.", "values": [{"quantity": "barrier", "definition": "No path was found.", "eV": null}, {"quantity": "reaction energy", "definition": "The energy of the surface after the step less that of the reactants apart. It's negative where the step releases energy.", "eV": {"r²SCAN+rVV10": -2.86, "HSE06-D3(BJ)": -2.98, "rev-vdW-DF2": -2.62, "RPBE": -2.19, "ωB97M-V": -2.88}, "agreement": "The slab's 4 methods with dispersion agree on the sign, and span 0.36 eV, or 13% of r²SCAN+rVV10's value. RPBE, without dispersion, has the same sign as r²SCAN+rVV10.", "zero_point_term_to_add_eV": {"r²SCAN+rVV10": 0.17}}], "states": {"about": "All of these are r²SCAN+rVV10's, unless a key names another method. An atom's number is its place in the cell, and a bonded neighbour is any atom within about 1.3 times the sum of the covalent radii, which at a saddle can be a mere contact. Energies count from the surface before the step, with any arriving gas far away. Stiff vibrations are the harmonic ones above 1300 cm⁻¹, of the atoms around the reacting bonds alone. A slab's gap and edges are those of the whole thin slab at its k-points, surface states and underside included, so they aren't the material's own. Where a molecule has no bound empty level, its LUMO is a state of its box. The dipole is the whole cell's, and is positive where its positive end is on top.", "in_order": [{"state": "the surface before the step", "is": "a minimum", "lengths_Å": {"N93–Ga87": 1.81}, "bonded_neighbours_Å": {"Ga87": "N93 1.81, N83 1.90, N81 1.90", "N93": "Ga87 1.81, Ga78 1.88, Ga76 1.88"}, "bader_charges_e": {"Ga87": 1.56, "N93": -1.59}, "gap_eV": {"r²SCAN+rVV10": 1.96, "HSE06-D3(BJ)": 2.84}, "band_edges_from_the_vacuum_eV": {"r²SCAN+rVV10": {"highest_filled": -5.85, "lowest_empty": -3.89}, "HSE06-D3(BJ)": {"highest_filled": -6.27, "lowest_empty": -3.43}}, "dipole_e_Å": 0.0}, {"state": "the arriving gas", "is": "a molecule of H₂S", "lengths_Å": {"H98–S97": 1.34}, "stiff_vibrations_per_cm": [2703, 2716], "bonded_neighbours_Å": {"S97": "H99 1.34, H98 1.34", "H98": "S97 1.34"}, "bader_charges_e": {"S97": 0.05, "H98": -0.03}, "homo_lumo_gap_eV": {"r²SCAN+rVV10": 6.17, "HSE06-D3(BJ)": 6.44}}, {"state": "the surface after the step", "is": "a minimum", "energy_eV": -2.86, "lengths_Å": {"H98–N93": 1.02, "S97–Ga87": 2.22, "H98–S97": 3.1, "N93–Ga87": 1.96}, "stiff_vibrations_per_cm": [2591, 3451], "bonded_neighbours_Å": {"Ga87": "N81 1.95, N83 1.95, N93 1.96, S97 2.22", "N93": "H98 1.02, Ga76 1.94, Ga78 1.94, Ga87 1.96", "S97": "H99 1.35, Ga87 2.22", "H98": "N93 1.02"}, "bader_charges_e": {"Ga87": 1.59, "N93": -1.48, "S97": -0.54, "H98": 0.37, "sum over the atoms from the gas": -0.14}, "gap_eV": {"r²SCAN+rVV10": 2.03, "HSE06-D3(BJ)": 2.91}, "band_edges_from_the_vacuum_eV": {"r²SCAN+rVV10": {"highest_filled": -6.23, "lowest_empty": -4.2}, "HSE06-D3(BJ)": {"highest_filled": -6.7, "lowest_empty": -3.79}}, "dipole_e_Å": -0.2}]}, "structures": {"about": "Positions in Å of the reacting groups and the atoms that hold them, with the vacuum along +z. The slab is periodic in its plane, so two bonded atoms may be printed a cell apart. The minima and saddles are r²SCAN+rVV10's.", "the surface before the step": "Ga76 2.80 1.51 14.33; Ga78 5.59 3.02 14.33; N81 4.34 -1.34 14.24; N83 7.13 0.18 14.24; Ga87 5.34 0.14 14.87; N93 4.49 1.72 15.13", "the surface after the step": "Ga76 2.76 1.48 14.26; Ga78 5.63 3.04 14.27; N81 4.35 -1.30 14.23; N83 7.10 0.19 14.23; Ga87 5.43 -0.01 15.22; N93 4.50 1.71 15.10; S97 5.69 -0.49 17.38; H98 4.35 1.98 16.07; H99 6.32 -1.64 17.05"}, "notes_on_the_results": {"doubts": ["One of the potential's lowest adsorbed complexes reacted as DFT relaxed it, by this step or another, so there may be a way with no barrier, or a deeper well before the saddle."]}, "run_times": ["search for the step's paths with the learned potential PET-MAD and D3(BJ), 2 runs (99 atoms): 2,565 to 2,856 s each on 16 vCPUs (AMD EPYC).", "first guesses at the step's saddles with the learned potential PET-MAD and D3(BJ), 2 runs (99 atoms): 209 to 270 s each on 16 vCPUs (AMD EPYC).", "searches for saddles and their ends with a learned potential, and not DFT, 5 runs (99 atoms): 9 to 107 s each on one shared H100.", "turning groups about their bonds, with no energies: 2 s on 4 vCPUs (AMD EPYC).", "relaxations with a learned potential, and not DFT, 3 runs (99 atoms): 17 to 72 s each on one shared H100.", "checks of the proposed structures with the learned potential PET-MAD and D3(BJ), 3 runs (99 atoms): 18 to 124 s each on 8 vCPUs (AMD EPYC, Intel Xeon).", "r²SCAN+rVV10 relaxation in our DFT code, with the learned potential PET-MAD choosing the steps, 7 runs (96 to 99 atoms): 38 to 201 s each on 16 vCPUs (AMD EPYC, Intel Xeon).", "r²SCAN+rVV10 single point in our DFT code, with a search for lower electronic states, 7 runs (96 to 99 atoms): 35 to 221 s each on 16 vCPUs (AMD EPYC, Intel Xeon).", "r²SCAN+rVV10 relaxation of a molecule in our DFT code, with the learned potential PET-MAD choosing the steps (3 atoms): 27 s on 8 vCPUs (AMD EPYC).", "r²SCAN+rVV10 single point of a molecule in our DFT code, with a search for lower electronic states (3 atoms): 26 s on 8 vCPUs (AMD EPYC).", "r²SCAN+rVV10 search for saddles and their ends in our DFT code, with the learned potential PET-MAD choosing the steps, 2 runs (99 atoms): 1,493 to 2,511 s each on 16 vCPUs (AMD EPYC, Intel Xeon).", "search for the lowest product with the learned potential PET-MAD and D3(BJ) (99 atoms): 250 s on 16 vCPUs (AMD EPYC).", "rev-vdW-DF2 single point of a molecule in our DFT code, with a search for lower electronic states (3 atoms): 40 s on 8 vCPUs (Intel Xeon).", "RPBE single point of a molecule in our DFT code, with a search for lower electronic states (3 atoms): 26 s on 8 vCPUs (Intel Xeon).", "HSE06-D3(BJ) single point of a molecule in our DFT code, with a search for lower electronic states (3 atoms): 44 s on 8 vCPUs (Intel Xeon).", "ωB97M-V single point of a molecule in our DFT code, with a search for lower electronic states (3 atoms): 88 s on 8 vCPUs (Intel Xeon).", "rev-vdW-DF2 single point in our DFT code, with a search for lower electronic states, 3 runs (96 to 99 atoms): 40 to 64 s each on 16 vCPUs (AMD EPYC, Intel Xeon).", "RPBE single point in our DFT code, with a search for lower electronic states, 3 runs (96 to 99 atoms): 20 to 35 s each on 16 vCPUs (AMD EPYC, Intel Xeon).", "HSE06-D3(BJ) single point in our DFT code, with a search for lower electronic states (96 atoms): 11 s on one H200.", "ωB97M-V single point in our DFT code, with a search for lower electronic states (96 atoms): 16 s on one H200.", "HSE06-D3(BJ) single point in our DFT code, with a search for lower electronic states (99 atoms): 408 s on 16 vCPUs (Intel Xeon).", "ωB97M-V single point in our DFT code, with a search for lower electronic states (99 atoms): 1,176 s on 16 vCPUs (Intel Xeon).", "r²SCAN+rVV10 force constants by finite differences in our DFT code, 3 runs (96 to 99 atoms): 362 to 824 s each on 16 vCPUs (AMD EPYC 9755, Intel Xeon).", "r²SCAN+rVV10 force constants by finite differences in our DFT code (3 atoms): 85 s on 8 vCPUs (Intel Xeon).", "HSE06-D3(BJ) single point in our DFT code, with a search for lower electronic states (99 atoms): 26 s on one H100.", "ωB97M-V single point in our DFT code, with a search for lower electronic states (99 atoms): 23 s on one H100."]}